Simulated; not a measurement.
{"formula": "La3Zn3Al2", "space_group": "Cmcm", "property": "electric field gradients and quadrupole couplings", "method": {"name": "r²SCAN", "program": "dft", "known_error": "In our tests on 74 crystals, 83 quadrupole couplings of various elements lay typically 10% from the measured ones, and within 25% four times in five, though small ones can be far off."}, "notes": ["The gradients are for atoms at rest. Vzz is the tensor's principal value of largest size. A coupling is the size of eQVzz/h, for the isotope's tabulated quadrupole moment Q (Stone, IAEA, INDC(NDS)-0833, 2021). A site's number counts its element's sites in the structure's order."], "caution": "Some of these results are doubtful; see the notes after them.", "values": {"sites": {"La1": {"Vzz_1e21_V_per_m2": 9.27, "asymmetry": 0.11, "isotope": "139La", "quadrupole_coupling_size_MHz": 46.2, "highest_NQR_line_MHz": 9.88}, "La2": {"Vzz_1e21_V_per_m2": 9.31, "asymmetry": 0.12, "isotope": "139La", "quadrupole_coupling_size_MHz": 46.4, "highest_NQR_line_MHz": 9.92}, "Zn1": {"Vzz_1e21_V_per_m2": -2.55, "asymmetry": 0.24, "isotope": "67Zn", "quadrupole_coupling_size_MHz": 7.52, "highest_NQR_line_MHz": 2.23}, "Zn2": {"Vzz_1e21_V_per_m2": 1.16, "asymmetry": 0.34, "isotope": "67Zn", "quadrupole_coupling_size_MHz": 3.42, "highest_NQR_line_MHz": 1.0}, "Al": {"Vzz_1e21_V_per_m2": 0.65, "asymmetry": 0.7, "Vzz_axis": "at 49° to its shortest bond (to Zn)", "isotope": "27Al", "quadrupole_coupling_size_MHz": 2.3, "highest_NQR_line_MHz": 0.638}}}, "structure": {"cell": {"a": 4.646, "b": 10.942, "c": 15.176}, "sites": [["La", "4c", 0, 0.1043, 0.25], ["La", "8f", 0, 0.4005, 0.1067], ["Zn", "4c", 0, 0.8083, 0.25], ["Zn", "8f", 0, 0.1149, 0.034], ["Al", "8f", 0, 0.3005, 0.597]], "relaxed_in": "r²SCAN", "starting_structure": "a guess, made by putting other elements into a known structure and scaling its cell"}, "ground_state": {"method": "r²SCAN", "program": "dft", "energy_above_hull_meV_per_atom": 19, "magnetic_order": "none"}, "notes_on_the_results": {"notes": ["By Löwdin's projections, Al's p orbital along the axis of Vzz holds 0.92 electrons, and the two across it 0.96 each on average. These counts move charge from anions to cations, so they compare only between sites with like neighbours, and to about 0.03 electron. In our tests an imbalance of under 0.2 electron followed the gradient poorly.", "At La1, La2, Zn1 and Zn2, a coarser mesh of k-points may change the gradient by up to a quarter, or by 0.04 × 10²¹ V/m² where it is small."]}, "run_times": {"this_property": ["r²SCAN single point with electric field gradients, 2 runs (16 atoms): 15 s (288 k-points) and 22 s (480 k-points) on 16 vCPUs (AMD EPYC).", "r²SCAN single point (16 atoms, 288 k-points): 25 s on 16 vCPUs (AMD EPYC).", "Together these used 17 vCPU-minutes."]}}